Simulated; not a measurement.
{"formula": "Sr5P8", "space_group": "C2/m", "property": "point defect", "of": {"defect": "C on P's site", "site": ["P", "4i", 0.2891, 0, 0.7391]}, "method": {"name": "r²SCAN+rVV10 supercell at one k-point, searched from several starting structures in PBEsol, corrected for its size, and set against HSE06's band edges", "program": "VASP 6.6.1, with our DFT code for the band edges and the permittivity, and pydefect 0.10.1 for the correction", "known_error": "Twenty-four acceptors' levels were 0.26 eV from measured ones on average, and mostly too deep; formation energies were 0.5 eV off for Schottky and Frenkel pairs, nearly all in halides, and a like calculation of neutral oxygen vacancies was 0.8 eV off."}, "notes": ["Charges from +3 to −1 were calculated, in a supercell of 52 atoms whose images lie 11.4 Å apart. There, at one mean-value k-point, away from Γ, VASP relaxed 18 defect structures with PBEsol, and then, with r²SCAN+rVV10, the best at each charge that the defect held. A relaxation stops, often at its first step in the second functional, once it is predicted to gain under 4 meV more in the first or 8 meV in the second, and that gain is counted. One that runs out of steps may have up to 50 meV left. The size correction (after Kumagai and Oba) uses a static permittivity of 14 to 23 by axis. Of three sites it is on the one that is lowest at a charge of −1, by 0.02 and 0.09 eV in PBEsol. Its other charges were started only there, and on another site its levels may differ.", "The remaining notes are on the crystal's structure and ground state.", "The gap in r²SCAN+rVV10 is typically 20 to 30% too narrow, by our tests."], "caution": "Some of these results are doubtful; see the notes after them.", "values": {"host_band_gap_eV": 1.87, "stable_charges": [2, 1, 0, -1], "transition_levels": [{"charges": "+2/+1", "above_valence_band_eV": 0.06, "below_conduction_band_eV": 1.8}, {"charges": "+1/0", "above_valence_band_eV": 0.48, "below_conduction_band_eV": 1.39}, {"charges": "0/-1", "above_valence_band_eV": 0.61, "below_conduction_band_eV": 1.26}], "formation_energy_with_fermi_level_at_valence_band_top_eV": {"+2": 2.83, "+1": 2.9, "0": 3.38, "-1": 3.98}, "formation_energy_with_fermi_level_in_mid_gap_eV": 3.05, "growth_for_these_energies": {"favours_the_defect": "most", "chemical_potentials_from_elements_at_0_K_eV": {"C": 0.0, "P": -0.29}, "in_equilibrium_with": ["elemental C", "solid Sr₃P₄ from the Materials Project", "solid SrP₃ from the Materials Project"]}, "unpaired_electrons": {"+2": 1, "+1": 0, "0": 1, "-1": 0}, "capture_of_a_carrier": {"charge_before": 0, "captures": "electron", "zero_phonon_line_eV": 1.26, "relaxation_energy_eV": 0.48, "mean_phonon_energy_meV": 34, "huang_rhys_factor": 13.9, "classical_barrier_to_nonradiative_capture_eV": 0.32, "emission_peak_if_radiative_eV": 0.78, "emission_width_at_300_K_eV": 0.4}}, "structure": {"cell": {"a": 7.219, "b": 12.406, "c": 7.826, "beta": 108.19}, "sites": [["Sr", "2a", 0, 0, 0], ["Sr", "4g", 0, 0.3234, 0], ["Sr", "4h", 0, 0.1651, 0.5], ["P", "4i", 0.2891, 0, 0.7391], ["P", "4i", 0.4481, 0, 0.3393], ["P", "8j", 0.2245, 0.3527, 0.7352]], "relaxed_in": "r²SCAN+rVV10", "starting_structure": "a calculated one, made by putting other elements into a structure from the Materials Project or the Crystallography Open Database and relaxing it with the learned potential PET-OMat"}, "ground_state": {"method": "r²SCAN+rVV10", "program": "our DFT code", "energy_above_hull_meV_per_atom": 5, "magnetic_order": "none"}, "notes_on_the_results": {"notes": ["Aligned by the mean electrostatic potential, HSE06's valence-band top lies 0.32 eV below r²SCAN+rVV10's, and its conduction-band bottom 0.14 eV above r²SCAN+rVV10's, whose gap is 1.41 eV with the supercell's settings. Unless it is said below, a deep level stays put while those edges move, so its depth changes by that edge's shift.", "At a charge of −1, it has 1 P at 1.71 Å, where P had 1 P at 2.17 Å. At a charge of 0, with one unpaired electron and 64% of the atoms' spin on one C, it has 1 P at 1.74 Å, where P had 1 P at 2.17 Å, and lies 0.3 Å off the site. At a charge of +1, it has 1 P at 1.67 Å, where P had 1 P at 2.17 Å. At a charge of +2, with one unpaired electron and 65% of the atoms' spin on one C, it has 1 P at 1.69 Å, where P had 1 P at 2.17 Å, and lies 0.3 Å off the site.", "These energies put the crystal 5 meV per atom above its competing phases of other formulas, which is within the functional's error, so it is taken as level with them, which narrows the chemical potentials' range or fixes them.", "At a charge of 0 the defect can capture an electron from the conduction-band bottom, which frees 1.26 eV. The atoms then move, by 2.7 amu^½ Å in mass-weighted distance, and give 0.48 eV to phonons, so the emission peaks at 0.78 eV. Of that relaxation, 0.12 eV is the correction for the cell's size, mostly for the ions' polarisation beyond it. The motion and its forces are only those within the cell. By the forces that set off that motion, the phonons' mean energy is 34 meV, and so the Huang–Rhys factor is 14. That makes the band 0.30 eV wide at half its height in the cold, and 0.40 eV at 300 K. The two states' parabolas cross 0.32 eV up, which is the classical barrier to capture without light. Any error in HSE06's gap passes into these energies. Stiff modes rule the phonons' mean energy, so the Huang–Rhys factor is a lower bound. In our tests in GaN, this method's emission peaks were 0.15 to 0.9 eV too low.", "That near the valence-band top, and at so high a charge, (+2/+1) may not lie in the gap at all, given the error of the correction for the cell's size.", "With the Fermi level at the valence-band top, the formation energy is 3.86 eV at a charge of +3. By these runs that charge is never stable, and in a larger cell the defect may not keep it.", "The level (+2/+1) lies inside r²SCAN's own valence band, and would leave the gap if it moved with that edge to HSE06's. The charge 0 is stable by only 0.06 eV, which is within this method's error, so it may not be stable at all. Only the nearest neighbours are listed, so longer bonds may be left out."]}, "run_times": {"this_property": ["Our DFT code, r²SCAN single point, 2 runs (13 atoms): 5 s (30 k-points) and 23 s (120 k-points) on 4 vCPUs (AMD EPYC).", "Our DFT code, r²SCAN single point with band energies, 2 runs (13 atoms, 30 k-points): 6 s (bands at 46 k-points) and 10 s (bands at 78 k-points) on 16 vCPUs (AMD EPYC).", "Our DFT code, r²SCAN single point with band energies, 2 runs (13 atoms, 30 k-points): 13 s (bands at 10 k-points) and 14 s (bands at 30 k-points) on 4 vCPUs (AMD EPYC).", "Our DFT code, HSE06 single point with band energies (13 atoms, 48 k-points, bands at 6 k-points): 2.8 min on 16 vCPUs (AMD EPYC).", "Our DFT code, r²SCAN single point with band energies (13 atoms, 63 k-points, bands at 4 k-points): 12 s on 4 vCPUs (Intel Xeon).", "Our DFT code, r²SCAN DFPT Γ-point phonons, permittivity and Born charges with their ground state (13 atoms, 84 k-points, further k-points of its own for the field's response): 74 s on 16 vCPUs (AMD EPYC).", "pydefect, finite-size charge corrections, 39 runs: 2 to 4 s each on 4 vCPUs, summing to 99 s.", "Its runs, timed or not, include those on the perfect crystal, and any on an element, but not those behind its hull of competing phases."]}}